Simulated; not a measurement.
{"step": "Al(N(CH3)2)2* → Al(N(CH3)2)* + N(CH3)2*", "face": "NiAl(100)", "about": "Part of a network of reactions for the thermal atomic layer deposition of NiAl on itself. The slab was cut from the crystal at rev-vdW-DF2's lattice (a = 2.881 Å), and is 8.6 Å thick, with its lowest 57% of atoms held and Al outermost. In rev-vdW-DF2 its surface energy is 26% above that of the lowest face that was tried, (110), at chemical potentials midway between those of the film's equilibria with its two neighbouring solids. In rev-vdW-DF2's tests of this slab with Cl, CO and an adatom, a finer k-mesh than the energies' moved an energy of adsorption by up to 0.02 eV (1.4%), a wider cell (where the site was the same) by 0.007 eV (0.4%), and more held layers by 0.03 eV (1.9%), where the percentages are of those energies' mean size.", "method": "Plane-wave PAW DFT in our DFT code. rev-vdW-DF2 made the structures and vibrations, from starts that learned potentials proposed, and r²SCAN+rVV10, optB88-vdW and RPBE are single points on those structures. optB88-vdW is close kin to rev-vdW-DF2, so their agreement shows little, and RPBE has no dispersion, so it binds large fragments too weakly. A star marks what is adsorbed. Each fragment is alone in its cell on a clean face, where a film that grows is crowded and rough. Energies are electronic, with no zero-point energy unless they say so. The slab is Al48Ni36, with its lowest 48 atoms held, in a cell of 1.00 nm² by 27.5 Å, with a dipole correction. Its k-mesh is 2×2 shifted for structures and 3×3 shifted for energies, which are extrapolated from a Gaussian smearing of 0.2 eV. Each energy had a search for lower electronic states. rev-vdW-DF2's also tested for a magnet, and the other methods have spin only where it found one. Wavenumbers are with the slab held still, so by the reduced mass the stretch of a bond to one of its atoms is too low, by up to about half where that atom is much the lighter. Reactants and products are each at their lowest found, and apart, from runs that aren't among those timed here. Atoms count as bonded within 1.22 times the sum of their covalent radii plus 0.1 Å, and hollows of different stacking aren't told apart.", "search": "The learned potential PET-MAD began 18 scans and 40 guesses with the bonds half made, and refined the lowest, which it also tried at 24 other places. Another learned potential climbed from 32 copies of the lowest tops. DFT tried 2 of the lowest paths, and a lower one may exist. Moves between sites and conformers are taken to be faster than the step. One calculator jumped between all these structures, which is the likely cause of any warning on its trajectory's energy.", "known_errors": ["Against 15 barriers of small molecules on Ru, Rh, Ir and NiAl, derived from measurements (three are those of functionals that match molecular beams, one of them RPBE), the mean absolute error was 0.41 eV (46% of the mean size) in rev-vdW-DF2, 0.50 (55%) in r²SCAN+rVV10, 0.35 (39%) in optB88-vdW and 0.16 (18%) in RPBE. On average rev-vdW-DF2 put the 7 from the gas 0.56 eV (77%) too low, the 5 splittings on the surface 0.29 eV (31%) too low and the 3 recombinations 0.28 eV (22%) too high. In rev-vdW-DF2, 29 differences between them of over 0.2 eV (0.87 on average) were 58% off, and 86% had the right sign. So rev-vdW-DF2 missed our pass mark (0.2 eV and 25%, with differences under 50% off and 85% right in sign). RPBE met it. Trends between faces are barely tested. No measured case had a halogen, a precursor or a large ligand, or was on Mo or a silicide.", "In all 26 whole reactions that were checked against tabulated enthalpies (of metal halides, carbonyls and RuO₄), all four methods put the way from the gaseous precursor to the film too far uphill, by a mean 1.6 to 1.9 eV a molecule (47% to 57% of the mean size). Their spread doesn't show this error, and how it's shared among the steps is unknown.", "A random 162 steps were searched again on PET-MAD alone, about three times as hard and from another seed. In rev-vdW-DF2 its top was over 0.1 eV lower (about 14% of a typical barrier) in 24, and that much higher in 11. Only 10 of the lower ones were converged saddles that lead to the products, and those were at most 0.5 eV lower.", "As a test of the program alone, VASP made r²SCAN+rVV10 single points on the same structures for 1099 steps of smaller fragments without spin. Its barriers differed from our DFT code's by a mean 0.004 eV (0.6% of their mean size), and by at most 0.03."], "outcome": "The top is a saddle that was converged on DFT's forces, with a negative curvature along its mode. DFT relaxations from its two sides gave the structures before and after it. Those could stop at 0.05 eV/Å, so either may be a shelf and no true minimum.", "top_above_the_reactants_eV": {"rev-vdW-DF2": 0.84, "r²SCAN+rVV10": 0.98, "optB88-vdW": 0.84, "RPBE": 0.95, "range": "0.14 eV, 16% of their mean size (0.14 eV without RPBE)"}, "reaction_energy_eV": {"rev-vdW-DF2": -0.15, "r²SCAN+rVV10": -0.14, "optB88-vdW": -0.14, "RPBE": -0.14, "range": "0.01 eV, 7% of their mean size (0.01 eV without RPBE)", "signs": "agree"}, "rates": {"about": "By transition-state theory, at kT/h over the highest in free energy of the top and the two sides, with no tunnelling, diffusion or count of equivalent paths. Where two fragments meet, a constant is per site, and is to be multiplied by both coverages. The adsorbate's atoms vibrate harmonically on a rigid slab, with imaginary modes and those under 50 cm⁻¹ raised to that, which understates the entropy of what is loosely bound.", "°C": [200, 300, 400], "forward": {"rev-vdW-DF2_zero_point_change_to_the_top_eV": -0.08, "rev-vdW-DF2_prefactor_over_the_top_at_300_°C_per_s": "1.5e+13", "log10_rate_constant_per_s": {"rev-vdW-DF2": [5.0, 6.5, 7.5], "r²SCAN+rVV10": [3.5, 5.2, 6.4], "optB88-vdW": [5.0, 6.5, 7.5], "RPBE": [3.8, 5.5, 6.7], "range": [1.5, 1.3, 1.1], "range_without_RPBE": [1.5, 1.3, 1.1]}}, "backward": {"rev-vdW-DF2_zero_point_change_to_the_top_eV": -0.05, "rev-vdW-DF2_prefactor_over_the_top_at_300_°C_per_s": "9.8e+12", "log10_rate_constant_per_s": {"rev-vdW-DF2": [3.0, 4.7, 6.0], "r²SCAN+rVV10": [1.6, 3.6, 5.0], "optB88-vdW": [3.1, 4.8, 6.1], "RPBE": [1.9, 3.8, 5.2], "range": [1.5, 1.2, 1.1], "range_without_RPBE": [1.5, 1.2, 1.1]}}}, "in_rev-vdW-DF2": {"apart": {"Al(N(CH3)2)2*": "Al to 4 Al and 1 Ni; N to 1 Al (×2)", "Al(N(CH3)2)*": "Al to 4 Al; N to 1 Al", "N(CH3)2*": "N to 2 Al"}, "along_the_path": {"before": {"eV_against_the_top_on_the_structures_mesh": -0.87, "parting_Al1–N15_Å": 1.94, "bonded": "Al to 4 Al and 1 Ni; N to 1 Al (×2)"}, "top": {"eV_against_the_top_on_the_structures_mesh": 0.0, "parting_Al1–N15_Å": 2.85, "bonded": "Al to 4 Al; N to 1 Al (×2)"}, "after": {"eV_against_the_top_on_the_structures_mesh": -0.58, "parting_Al1–N15_Å": 3.55, "bonded": "Al to 4 Al; N to 1 Al; N to 2 Al"}}, "at_the_top": {"bonds_to_the_slab_Å": {"Al1–Al(s)": [2.65, 2.69, 2.73, 2.81], "N6–Al(s)": [2.01], "N15–Al(s)": [1.91]}, "own_bonds_Å": {"Al1–N6": 2.0, "C2–N6": 1.48, "N6–C7": 1.48, "C11–N15": 1.46, "N15–C16": 1.46}, "bader_charge_e": -1.27, "bader_charges_e": {"Al1": 0.58, "C2": 0.28, "N6": -1.52, "C7": 0.28, "C11": 0.32, "N15": -1.38, "C16": 0.31}, "work_function_eV": {"clean": 4.22, "with_it": 3.52}, "largest_move_of_a_slab_atom_Å": 0.2, "wavenumbers_cm-1": "155i 92 98 104 125 132 155 192 199 206 213 232 243 251 266 288 296 320 416 486 489 890 921 1015 1027 1055 1068 1094 1101 1110 1123 1199 1202 1373 1374 1384 1396 1401 1405 1410 1422 1428 1429 1438 1444 2819 2835 2875 2877 2880 2884 2902 2929 2932 2961 2993 2996", "structure_Å": "Al1 0.00 0.00 1.83; C2 2.22 1.65 2.79; H3 3.30 1.90 2.75; H4 1.65 2.48 2.35; H5 1.94 1.56 3.85; N6 1.95 0.39 2.08; C7 2.67 -0.69 2.79; H8 2.36 -0.72 3.85; H9 2.44 -1.67 2.34; H10 3.76 -0.53 2.75; C11 -3.45 -0.09 2.74; H12 -3.80 0.79 2.16; H13 -4.33 -0.59 3.17; H14 -2.84 0.31 3.58; N15 -2.67 -1.00 1.92; C16 -2.22 -2.10 2.78; H17 -1.59 -1.74 3.61; H18 -1.63 -2.83 2.21; H19 -3.09 -2.62 3.22; Al(s) 0.31 -2.03 0.11; Al(s) -0.54 1.99 0.16; Al(s) 2.05 0.41 0.08; Al(s) -2.18 -0.52 0.13"}}, "run_times": ["a search for a fragment's poses with the learned potential PET-MAD (103 atoms): 573 s on 16 vCPUs (AMD EPYC).", "a search for a step's saddles with the learned potential PET-MAD (103 atoms): 1,231 s on 16 vCPUs (AMD EPYC).", "rev-vdW-DF2 search for a saddle and its ends in our DFT code, with the learned potential PET-MAD choosing the steps (103 atoms): 631 s on 16 vCPUs (Intel Xeon).", "rev-vdW-DF2 relaxation of a slab in our DFT code (84 atoms): 53 s on 16 vCPUs (Intel Xeon).", "rev-vdW-DF2 single point on a slab in our DFT code, with a search for lower electronic states, 3 runs (84 to 103 atoms): 37 to 257 s each on 16 vCPUs (AMD EPYC, Intel Xeon).", "r²SCAN+rVV10 single point on a slab in our DFT code, with a search for lower electronic states, 2 runs (84 to 103 atoms): 130 to 150 s each on 16 vCPUs (AMD EPYC).", "optB88-vdW single point on a slab in our DFT code, with a search for lower electronic states, 2 runs (84 to 103 atoms): 73 to 135 s each on 16 vCPUs (Intel Xeon).", "RPBE single point on a slab in our DFT code, with a search for lower electronic states, 2 runs (84 to 103 atoms): 44 to 53 s each on 16 vCPUs (AMD EPYC, Intel Xeon).", "searches for saddles and their ends with a learned potential, and not DFT (103 atoms): 12 s on one shared H100.", "rev-vdW-DF2 force constants of an adsorbate by finite differences in our DFT code, 4 runs (103 atoms): 379 to 856 s each on 16 vCPUs (AMD EPYC, Intel Xeon)."]}